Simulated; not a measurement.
{"material": "monolayer ZrS₃ on Td-MoTe₂", "family": "contacts to monolayer semiconductors", "design": {"channel": "ZrS3", "contact": "Td-MoTe2", "face": null}, "system": "monolayer ZrS₃ on Td-MoTe₂", "channel": "ZrS₃", "contact": "Td-MoTe₂", "contact_structure": "Td, of 1T′ sheets", "contact_face": "(001)", "method": "One unstrained sheet on a slab of the contact, relaxed in r²SCAN+rVV10 by our DFT code, with 0.1 eV of Gaussian smearing, from a structure that the learned potential PET-MAD had chosen and relaxed. The free sheet's HSE06 band edges, with spin–orbit shifts from r²SCAN in VASP, are placed by the electrostatic potential at the sheet's innermost atoms. The values are the cells' weighted mean.", "check_against_measurements": {"summary": "Against published spectra of 18 monolayers on clean conductors (such as those of Bruix et al.), hole barriers were 0.20 eV off (root mean square, and 0.64 at worst), and the change from one channel to another 0.13 eV off, while three monolayer transistors' electron barriers (Xing et al. and Liu et al.) were 0.16 to 0.63 eV under the calculated ones. The change from one contact to another is much less sure: in those spectra it was 0.23 eV off, no better than predicting no change (0.20), and in devices, mostly of thicker flakes that were calculated as one sheet, it was 0.34 eV off against 0.42, a gain that rests on one laboratory's series, with only 5 of 14 large calculated changes measured at half their size or more. One more measured contact gave no result, as its relaxation didn't settle. A later comparison, with one spectrum each of MoSSe, WSSe, PtTe₂, phosphorene, arsenene and PbI₂ (such as that of Sakano et al.), was worse: their hole barriers were 0.38 eV off (0.73 for phosphorene), and a change of channel 0.41 eV, against 0.73 for predicting none. Beyond those, only the dichalcogenides of Mo and W, PtSe₂, InSe and GaSe were compared. The other properties, the metallic compounds and most of the other contacts weren't.", "properties": {"electron barrier": {"bar": "missed, with an error of 0.23 eV in a change of contact in spectra, against 0.20 for predicting no change, though it met the bar in devices and, over all the spectra, for a change of channel", "least_change_taken_as_resolved": "0.45 eV"}, "hole barrier": {"bar": "missed, with an error of 0.23 eV in a change of contact in spectra, against 0.20 for predicting no change, though it met the bar in devices and, over all the spectra, for a change of channel", "least_change_taken_as_resolved": "0.45 eV"}}, "failed": {"a barrier's change between two contacts, against spectra": "an error in a change of 0.23 eV, against a bar of 0.40 and 0.20 for predicting no change, though it beat that against devices"}}, "limits": "This is an ideal, clean and static contact to an undoped sheet, unlike a metal that is evaporated straight onto one. The free sheet's edges are moved rigidly, which leaves out the contact's screening of the gap and the mixing of their states. Barriers read from transistors can be far lower. Only pure Fe, Co and Ni have spin, and no charge density wave is looked for, though a contact's free top layer can relax into one. The sheet can shift one thin slab's work function by up to about 0.3 eV.", "definitions": "The electron barrier is the sheet's conduction edge less the Fermi level, and the hole barrier the Fermi level less its valence edge. The spacing is between the two facing planes of atoms. The work of separation parts the two without letting either relax.", "free_sheet": {"structure": "ZrSe₃ type", "lattice_A": [3.635, 5.155], "ionisation_energy_eV": 6.634, "electron_affinity_eV": 4.61}, "values": {"electron_barrier_eV": 0.255, "hole_barrier_eV": 1.769, "work_function_of_slab_underside_eV": 4.704, "vacuum_level_change_on_adding_sheet_eV": 0.162, "rigid_work_of_separation_J_per_m2": 0.275, "spacing_between_outer_planes_A": 3.369}, "cells": [{"contact_thickness": "2 layers", "contact_strains": [0.0208, -0.0024], "area_A2": 112.42, "weight": 0.712, "values": {"electron_barrier_eV": 0.283, "hole_barrier_eV": 1.741, "work_function_of_slab_underside_eV": 4.784, "vacuum_level_change_on_adding_sheet_eV": 0.106, "rigid_work_of_separation_J_per_m2": 0.273, "spacing_between_outer_planes_A": 3.369}, "largest_force_eV_per_A": 0.014, "structure_from_learned_potential": {"cell_A": [[3.635, 5.155, 0.0], [-14.539, 10.31, 0.0], [0.0, 0.0, 34.53]], "symbols": ["Zr", "Zr", "S", "S", "S", "S", "S", "S", "Zr", "Zr", "S", "S", "S", "S", "S", "S", "Zr", "Zr", "S", "S", "S", "S", "S", "S", "Zr", "Zr", "S", "S", "S", "S", "S", "S", "Zr", "Zr", "S", "S", "S", "S", "S", "S", "Zr", "Zr", "S", "S", "S", "S", "S", "S", "Te", "Te", "Te", "Te", "Te", "Te", "Te", "Te", "Te", "Te", "Mo", "Mo", "Mo", "Mo", "Mo", "Mo", "Mo", "Mo", "Mo", "Mo", "Te", "Te", "Te", "Te", "Te", "Te", "Te", "Te", "Te", "Te", "Te", "Te", "Te", "Te", "Te", "Te", "Te", "Te", "Te", "Te", "Mo", "Mo", "Mo", "Mo", "Mo", "Mo", "Mo", "Mo", "Mo", "Mo", "Te", "Te", "Te", "Te", "Te", "Te", "Te", "Te", "Te", "Te"], "positions_A": [[-22.516, 22.738, 25.942], [-20.7, 25.324, 23.159], [-22.53, 24.264, 21.639], [-20.702, 23.768, 27.514], [-22.539, 26.33, 21.557], [-20.694, 26.855, 27.519], [-22.512, 25.317, 25.025], [-20.706, 27.895, 24.075], [-18.883, 17.585, 25.949], [-17.059, 20.154, 23.176], [-18.872, 19.136, 21.56], [-17.071, 18.618, 27.523], [-18.864, 21.204, 21.618], [-17.068, 21.706, 27.518], [-18.886, 20.157, 25.021], [-17.061, 22.736, 24.071], [-18.883, 22.737, 25.941], [-17.067, 25.312, 23.155], [-18.891, 24.285, 21.556], [-17.072, 23.771, 27.516], [-18.876, 26.355, 21.563], [-17.065, 26.858, 27.514], [-18.88, 25.315, 25.012], [-17.063, 27.893, 24.069], [-15.248, 17.585, 25.957], [-13.426, 20.159, 23.171], [-15.232, 19.119, 21.595], [-13.432, 18.614, 27.53], [-15.247, 21.187, 21.585], [-13.434, 21.708, 27.526], [-15.242, 20.161, 25.032], [-13.427, 22.735, 24.079], [-11.613, 12.425, 25.955], [-9.806, 15.013, 23.181], [-11.612, 13.994, 21.565], [-9.793, 13.456, 27.521], [-11.644, 16.061, 21.627], [-9.796, 16.545, 27.526], [-11.62, 15.002, 25.036], [-9.796, 17.583, 24.082], [-11.614, 17.58, 25.957], [-9.806, 20.158, 23.175], [-11.609, 19.124, 21.574], [-9.797, 18.609, 27.528], [-11.621, 21.192, 21.58], [-9.799, 21.704, 27.53], [-11.614, 20.159, 25.034], [-9.797, 22.736, 24.085], [0.242, 0.279, 18.179], [-2.706, 2.317, 18.241], [-5.655, 4.396, 18.206], [-8.544, 6.483, 18.157], [-11.419, 8.519, 18.111], [-11.047, 12.159, 17.565], [0.589, 3.885, 17.638], [-2.357, 5.948, 17.638], [-5.268, 8.031, 17.62], [-8.154, 10.091, 17.521], [-9.636, 14.209, 16.195], [2.016, 5.932, 16.271], [-0.894, 7.988, 16.294], [-3.826, 10.06, 16.236], [-6.69, 12.119, 16.18], [1.137, 1.618, 16.012], [-1.757, 3.649, 16.08], [-4.72, 5.743, 16.058], [-7.566, 7.778, 15.993], [-10.524, 9.883, 15.97], [2.545, 3.658, 14.692], [-0.35, 5.692, 14.764], [-3.249, 7.746, 14.75], [-6.148, 9.812, 14.675], [-9.071, 11.906, 14.676], [-12.344, 10.387, 14.034], [-0.717, 2.115, 14.1], [-3.6, 4.168, 14.147], [-6.5, 6.209, 14.065], [-9.399, 8.321, 14.048], [-10.504, 12.939, 11.094], [1.127, 4.691, 11.094], [-1.781, 6.753, 11.094], [-4.688, 8.815, 11.094], [-7.596, 10.877, 11.094], [0.746, 1.058, 10.47], [-2.162, 3.12, 10.47], [-5.07, 5.181, 10.47], [-7.977, 7.243, 10.47], [-10.885, 9.305, 10.47], [2.953, 4.188, 9.147], [0.045, 6.249, 9.147], [-2.863, 8.311, 9.147], [-5.77, 10.373, 9.147], [-8.678, 12.435, 9.147], [-11.44, 11.612, 8.943], [0.191, 3.364, 8.943], [-2.717, 5.426, 8.943], [-5.624, 7.488, 8.943], [-8.532, 9.55, 8.943], [-12.866, 9.588, 7.58], [-1.236, 1.34, 7.58], [-4.143, 3.402, 7.58], [-7.051, 5.464, 7.58], [-9.959, 7.526, 7.58], [2.012, 2.853, 7.0], [-0.896, 4.915, 7.0], [-3.804, 6.977, 7.0], [-6.712, 9.039, 7.0], [-9.619, 11.101, 7.0]]}, "structure_after_dft": {"cell_A": [[3.635, 5.155, 0.0], [-14.539, 10.31, 0.0], [0.0, 0.0, 34.53]], "symbols": ["Zr", "Zr", "S", "S", "S", "S", "S", "S", "Zr", "Zr", "S", "S", "S", "S", "S", "S", "Zr", "Zr", "S", "S", "S", "S", "S", "S", "Zr", "Zr", "S", "S", "S", "S", "S", "S", "Zr", "Zr", "S", "S", "S", "S", "S", "S", "Zr", "Zr", "S", "S", "S", "S", "S", "S", "Te", "Te", "Te", "Te", "Te", "Te", "Te", "Te", "Te", "Te", "Mo", "Mo", "Mo", "Mo", "Mo", "Mo", "Mo", "Mo", "Mo", "Mo", "Te", "Te", "Te", "Te", "Te", "Te", "Te", "Te", "Te", "Te", "Te", "Te", "Te", "Te", "Te", "Te", "Te", "Te", "Te", "Te", "Mo", "Mo", "Mo", "Mo", "Mo", "Mo", "Mo", "Mo", "Mo", "Mo", "Te", "Te", "Te", "Te", "Te", "Te", "Te", "Te", "Te", "Te"], "positions_A": [[-22.516, 22.738, 25.856], [-20.696, 25.323, 23.089], [-22.529, 24.247, 21.609], [-20.698, 23.772, 27.425], [-22.53, 26.314, 21.482], [-20.693, 26.855, 27.433], [-22.511, 25.32, 24.969], [-20.709, 27.893, 23.993], [-18.882, 17.583, 25.866], [-17.056, 20.151, 23.11], [-18.874, 19.144, 21.493], [-17.065, 18.62, 27.434], [-18.854, 21.214, 21.58], [-17.067, 21.702, 27.43], [-18.887, 20.156, 24.965], [-17.058, 22.737, 23.99], [-18.881, 22.736, 25.856], [-17.064, 25.31, 23.084], [-18.893, 24.279, 21.5], [-17.068, 23.772, 27.431], [-18.87, 26.35, 21.493], [-17.064, 26.856, 27.425], [-18.879, 25.315, 24.955], [-17.063, 27.892, 23.988], [-15.248, 17.583, 25.867], [-13.424, 20.158, 23.096], [-15.24, 19.116, 21.543], [-13.43, 18.617, 27.436], [-15.247, 21.186, 21.523], [-13.431, 21.705, 27.439], [-15.239, 20.16, 24.973], [-13.429, 22.733, 23.995], [-11.613, 12.425, 25.872], [-9.803, 15.012, 23.114], [-11.606, 13.991, 21.504], [-9.79, 13.461, 27.433], [-11.633, 16.061, 21.574], [-9.798, 16.543, 27.437], [-11.621, 15.0, 24.976], [-9.793, 17.583, 23.997], [-11.614, 17.579, 25.866], [-9.804, 20.153, 23.101], [-11.613, 19.12, 21.516], [-9.798, 18.614, 27.44], [-11.613, 21.19, 21.512], [-9.797, 21.701, 27.437], [-11.615, 20.158, 24.971], [-9.798, 22.735, 23.998], [0.223, 0.25, 18.151], [-2.716, 2.312, 18.221], [-5.667, 4.388, 18.193], [-8.568, 6.458, 18.129], [-11.433, 8.507, 18.1], [-11.04, 12.149, 17.545], [0.587, 3.893, 17.616], [-2.35, 5.956, 17.644], [-5.271, 8.03, 17.587], [-8.157, 10.095, 17.533], [-9.623, 14.191, 16.187], [2.003, 5.944, 16.264], [-0.904, 7.992, 16.29], [-3.817, 10.054, 16.231], [-6.718, 12.121, 16.172], [1.135, 1.61, 16.014], [-1.777, 3.662, 16.074], [-4.691, 5.72, 16.057], [-7.602, 7.788, 15.991], [-10.5, 9.856, 15.965], [2.548, 3.66, 14.704], [-0.353, 5.701, 14.754], [-3.242, 7.745, 14.742], [-6.149, 9.814, 14.682], [-9.068, 11.898, 14.659], [-12.328, 10.394, 14.049], [-0.708, 2.134, 14.111], [-3.596, 4.168, 14.136], [-6.485, 6.229, 14.088], [-9.4, 8.312, 14.035], [-10.504, 12.939, 11.21], [1.127, 4.691, 11.21], [-1.781, 6.753, 11.21], [-4.688, 8.815, 11.21], [-7.596, 10.877, 11.21], [0.746, 1.058, 10.587], [-2.162, 3.12, 10.587], [-5.07, 5.181, 10.587], [-7.977, 7.243, 10.587], [-10.885, 9.305, 10.587], [2.953, 4.188, 9.275], [0.045, 6.249, 9.275], [-2.863, 8.311, 9.275], [-5.77, 10.373, 9.275], [-8.678, 12.435, 9.275], [-11.44, 11.612, 9.061], [0.191, 3.364, 9.061], [-2.717, 5.426, 9.061], [-5.624, 7.488, 9.061], [-8.532, 9.55, 9.061], [-12.866, 9.588, 7.715], [-1.236, 1.34, 7.715], [-4.143, 3.402, 7.715], [-7.051, 5.464, 7.715], [-9.959, 7.526, 7.715], [2.012, 2.853, 7.129], [-0.896, 4.915, 7.129], [-3.804, 6.977, 7.129], [-6.712, 9.039, 7.129], [-9.619, 11.101, 7.129]]}}, {"contact_thickness": "2 layers", "contact_strains": [-0.0023, -0.0431], "area_A2": 168.62, "weight": 0.288, "values": {"electron_barrier_eV": 0.187, "hole_barrier_eV": 1.837, "work_function_of_slab_underside_eV": 4.507, "vacuum_level_change_on_adding_sheet_eV": 0.302, "rigid_work_of_separation_J_per_m2": 0.281, "spacing_between_outer_planes_A": 3.372}, "largest_force_eV_per_A": 0.036, "structure_from_learned_potential": {"cell_A": [[3.635, 5.155, 0.0], [-21.808, 15.464, 0.0], [0.0, 0.0, 35.099]], "symbols": ["Zr", "Zr", "S", "S", "S", "S", "S", "S", "Zr", "Zr", "S", "S", "S", "S", "S", "S", "Zr", "Zr", "S", "S", "S", "S", "S", "S", "Zr", "Zr", "S", "S", "S", "S", "S", "S", "Zr", "Zr", "S", "S", "S", "S", "S", "S", "Zr", "Zr", "S", "S", "S", "S", "S", "S", "Zr", "Zr", "S", "S", "S", "S", "S", "S", "Zr", "Zr", "S", "S", "S", "S", "S", "S", "Zr", "Zr", "S", "S", "S", "S", "S", "S", "Te", "Te", "Te", "Te", "Te", "Te", "Te", "Te", "Te", "Te", "Te", "Te", "Te", "Te", "Te", "Te", "Mo", "Mo", "Mo", "Mo", "Mo", "Mo", "Mo", "Mo", "Mo", "Mo", "Mo", "Mo", "Mo", "Mo", "Mo", "Mo", "Te", "Te", "Te", "Te", "Te", "Te", "Te", "Te", "Te", "Te", "Te", "Te", "Te", "Te", "Te", "Te", "Te", "Te", "Te", "Te", "Te", "Te", "Te", "Te", "Te", "Te", "Te", "Te", "Te", "Te", "Te", "Te", "Mo", "Mo", "Mo", "Mo", "Mo", "Mo", "Mo", "Mo", "Mo", "Mo", "Mo", "Mo", "Mo", "Mo", "Mo", "Mo", "Te", "Te", "Te", "Te", "Te", "Te", "Te", "Te", "Te", "Te", "Te", "Te", "Te", "Te", "Te", "Te"], "positions_A": [[-35.113, 33.77, 26.527], [-33.302, 36.342, 23.747], [-35.109, 35.308, 22.146], [-33.298, 34.804, 28.099], [-35.118, 37.377, 22.151], [-33.298, 37.893, 28.098], [-35.113, 36.347, 25.602], [-33.296, 38.924, 24.655], [-31.473, 28.621, 26.525], [-29.656, 31.208, 23.746], [-31.456, 30.143, 22.205], [-29.656, 29.649, 28.097], [-31.496, 32.212, 22.139], [-29.655, 32.74, 28.097], [-31.471, 31.199, 25.606], [-29.661, 33.777, 24.654], [-31.476, 33.773, 26.531], [-29.66, 36.352, 23.755], [-31.464, 35.34, 22.133], [-29.657, 34.805, 28.099], [-31.497, 37.408, 22.213], [-29.661, 37.893, 28.099], [-31.48, 36.347, 25.606], [-29.656, 38.927, 24.656], [-27.84, 28.617, 26.523], [-26.033, 31.202, 23.736], [-27.846, 30.172, 22.143], [-26.022, 29.646, 28.092], [-27.85, 32.241, 22.146], [-26.022, 32.739, 28.096], [-27.838, 31.198, 25.6], [-26.021, 33.778, 24.651], [-24.206, 23.465, 26.505], [-22.391, 26.047, 23.719], [-24.225, 25.006, 22.168], [-22.393, 24.496, 28.078], [-24.222, 27.075, 22.137], [-22.385, 27.584, 28.08], [-24.201, 26.044, 25.585], [-22.392, 28.621, 24.635], [-24.206, 28.618, 26.513], [-22.397, 31.202, 23.742], [-24.217, 30.17, 22.145], [-22.389, 29.649, 28.08], [-24.215, 32.238, 22.162], [-22.384, 32.735, 28.088], [-24.211, 31.195, 25.595], [-22.393, 33.777, 24.644], [-20.574, 23.463, 26.506], [-18.759, 26.036, 23.724], [-20.58, 25.003, 22.124], [-18.764, 24.497, 28.083], [-20.567, 27.074, 22.125], [-18.757, 27.585, 28.078], [-20.574, 26.04, 25.577], [-18.756, 28.619, 24.632], [-16.94, 18.309, 26.526], [-15.118, 20.882, 23.74], [-16.925, 19.84, 22.163], [-15.124, 19.339, 28.099], [-16.942, 21.909, 22.15], [-15.125, 22.433, 28.095], [-16.932, 20.885, 25.601], [-15.118, 23.459, 24.647], [-16.939, 23.465, 26.518], [-15.115, 26.032, 23.749], [-16.931, 25.019, 22.127], [-15.127, 24.498, 28.092], [-16.918, 27.087, 22.196], [-15.126, 27.587, 28.083], [-16.943, 26.038, 25.59], [-15.115, 28.616, 24.639], [-0.232, -0.32, 18.752], [-2.956, 1.623, 18.699], [-5.644, 3.54, 18.692], [-8.365, 5.476, 18.745], [-11.132, 7.41, 18.762], [-13.863, 9.344, 18.707], [-16.543, 11.285, 18.694], [-19.278, 13.206, 18.756], [-18.843, 16.746, 18.192], [0.228, 3.226, 18.164], [-2.479, 5.166, 18.11], [-5.194, 7.088, 18.146], [-7.935, 9.014, 18.197], [-10.677, 10.955, 18.168], [-13.384, 12.9, 18.121], [-16.098, 14.82, 18.148], [-17.42, 18.767, 16.768], [1.662, 5.234, 16.732], [-1.06, 7.176, 16.686], [-3.789, 9.111, 16.722], [-6.515, 11.035, 16.769], [-9.24, 12.965, 16.74], [-11.965, 14.909, 16.691], [-14.693, 16.845, 16.728], [0.695, 0.975, 16.559], [-2.027, 2.911, 16.508], [-4.751, 4.848, 16.499], [-7.476, 6.777, 16.547], [-10.206, 8.705, 16.564], [-12.934, 10.644, 16.518], [-15.653, 12.581, 16.501], [-18.381, 14.508, 16.552], [2.119, 2.974, 15.146], [-0.6, 4.914, 15.097], [-3.343, 6.865, 15.09], [-6.075, 8.792, 15.135], [-8.786, 10.706, 15.15], [-11.505, 12.646, 15.106], [-14.246, 14.6, 15.093], [-16.977, 16.522, 15.14], [-20.151, 14.906, 14.572], [-1.049, 1.37, 14.543], [-3.777, 3.328, 14.505], [-6.527, 5.261, 14.531], [-9.25, 7.175, 14.57], [-11.954, 9.104, 14.552], [-14.68, 11.058, 14.509], [-17.432, 12.993, 14.535], [-17.864, 18.158, 11.167], [1.218, 4.627, 11.167], [-1.508, 6.56, 11.167], [-4.234, 8.493, 11.167], [-6.96, 10.426, 11.167], [-9.686, 12.359, 11.167], [-12.412, 14.292, 11.167], [-15.138, 16.225, 11.167], [0.746, 1.058, 10.606], [-1.98, 2.991, 10.606], [-4.706, 4.924, 10.606], [-7.432, 6.857, 10.606], [-10.158, 8.79, 10.606], [-12.884, 10.723, 10.606], [-15.61, 12.656, 10.606], [-18.336, 14.589, 10.606], [2.953, 4.188, 9.166], [0.227, 6.121, 9.166], [-2.499, 8.054, 9.166], [-5.225, 9.987, 9.166], [-7.951, 11.92, 9.166], [-10.677, 13.853, 9.166], [-13.403, 15.786, 9.166], [-16.129, 17.719, 9.166], [-18.8, 16.831, 8.993], [0.282, 3.3, 8.993], [-2.444, 5.232, 8.993], [-5.17, 7.166, 8.993], [-7.896, 9.099, 8.993], [-10.622, 11.032, 8.993], [-13.348, 12.965, 8.993], [-16.074, 14.898, 8.993], [-20.227, 14.807, 7.543], [-1.145, 1.276, 7.543], [-3.871, 3.209, 7.543], [-6.597, 5.142, 7.543], [-9.323, 7.075, 7.543], [-12.049, 9.008, 7.543], [-14.775, 10.941, 7.543], [-17.501, 12.874, 7.543], [2.012, 2.853, 7.0], [-0.714, 4.786, 7.0], [-3.44, 6.719, 7.0], [-6.166, 8.652, 7.0], [-8.892, 10.585, 7.0], [-11.618, 12.518, 7.0], [-14.344, 14.451, 7.0], [-17.07, 16.384, 7.0]]}, "structure_after_dft": {"cell_A": [[3.635, 5.155, 0.0], [-21.808, 15.464, 0.0], [0.0, 0.0, 35.099]], "symbols": ["Zr", "Zr", "S", "S", "S", "S", "S", "S", "Zr", "Zr", "S", "S", "S", "S", "S", "S", "Zr", "Zr", "S", "S", "S", "S", "S", "S", "Zr", "Zr", "S", "S", "S", "S", "S", "S", "Zr", "Zr", "S", "S", "S", "S", "S", "S", "Zr", "Zr", "S", "S", "S", "S", "S", "S", "Zr", "Zr", "S", "S", "S", "S", "S", "S", "Zr", "Zr", "S", "S", "S", "S", "S", "S", "Zr", "Zr", "S", "S", "S", "S", "S", "S", "Te", "Te", "Te", "Te", "Te", "Te", "Te", "Te", "Te", "Te", "Te", "Te", "Te", "Te", "Te", "Te", "Mo", "Mo", "Mo", "Mo", "Mo", "Mo", "Mo", "Mo", "Mo", "Mo", "Mo", "Mo", "Mo", "Mo", "Mo", "Mo", "Te", "Te", "Te", "Te", "Te", "Te", "Te", "Te", "Te", "Te", "Te", "Te", "Te", "Te", "Te", "Te", "Te", "Te", "Te", "Te", "Te", "Te", "Te", "Te", "Te", "Te", "Te", "Te", "Te", "Te", "Te", "Te", "Mo", "Mo", "Mo", "Mo", "Mo", "Mo", "Mo", "Mo", "Mo", "Mo", "Mo", "Mo", "Mo", "Mo", "Mo", "Mo", "Te", "Te", "Te", "Te", "Te", "Te", "Te", "Te", "Te", "Te", "Te", "Te", "Te", "Te", "Te", "Te"], "positions_A": [[-35.114, 33.77, 26.378], [-33.3, 36.338, 23.617], [-35.111, 35.307, 22.023], [-33.301, 34.808, 27.954], [-35.107, 37.377, 22.024], [-33.299, 37.893, 27.947], [-35.116, 36.348, 25.479], [-33.296, 38.923, 24.507], [-31.475, 28.621, 26.378], [-29.654, 31.209, 23.617], [-31.462, 30.128, 22.123], [-29.656, 29.653, 27.948], [-31.495, 32.195, 22.002], [-29.654, 32.739, 27.954], [-31.471, 31.202, 25.492], [-29.667, 33.775, 24.513], [-31.477, 33.773, 26.392], [-29.659, 36.35, 23.633], [-31.459, 35.344, 22.009], [-29.655, 34.809, 27.954], [-31.491, 37.412, 22.112], [-29.666, 37.892, 27.954], [-31.483, 36.345, 25.491], [-29.653, 38.925, 24.512], [-27.84, 28.618, 26.375], [-26.033, 31.2, 23.604], [-27.853, 30.166, 22.024], [-26.022, 29.65, 27.946], [-27.844, 32.236, 22.017], [-26.023, 32.738, 27.946], [-27.839, 31.198, 25.48], [-26.023, 33.777, 24.508], [-24.207, 23.464, 26.36], [-22.389, 26.047, 23.59], [-24.234, 24.991, 22.084], [-22.389, 24.498, 27.928], [-24.216, 27.06, 22.004], [-22.385, 27.583, 27.935], [-24.199, 26.045, 25.471], [-22.396, 28.619, 24.494], [-24.207, 28.618, 26.371], [-22.396, 31.204, 23.622], [-24.211, 30.169, 22.032], [-22.385, 29.654, 27.934], [-24.204, 32.24, 22.052], [-22.387, 32.734, 27.94], [-24.217, 31.196, 25.479], [-22.391, 33.779, 24.501], [-20.574, 23.462, 26.357], [-18.758, 26.035, 23.592], [-20.586, 25.004, 22.002], [-18.762, 24.499, 27.934], [-20.559, 27.074, 21.997], [-18.755, 27.583, 27.928], [-20.574, 26.041, 25.458], [-18.757, 28.619, 24.488], [-16.941, 18.309, 26.373], [-15.115, 20.882, 23.603], [-16.931, 19.838, 22.05], [-15.125, 19.344, 27.944], [-16.94, 21.908, 22.021], [-15.124, 22.431, 27.945], [-16.931, 20.885, 25.477], [-15.122, 23.458, 24.498], [-16.939, 23.464, 26.371], [-15.113, 26.03, 23.617], [-16.935, 25.034, 21.99], [-15.124, 24.502, 27.939], [-16.912, 27.103, 22.102], [-15.126, 27.584, 27.934], [-16.944, 26.035, 25.47], [-15.113, 28.616, 24.493], [-0.184, -0.23, 18.687], [-2.906, 1.708, 18.637], [-5.593, 3.626, 18.634], [-8.318, 5.559, 18.684], [-11.082, 7.503, 18.703], [-13.811, 9.436, 18.646], [-16.498, 11.366, 18.636], [-19.227, 13.293, 18.696], [-18.76, 16.886, 18.154], [0.311, 3.366, 18.121], [-2.395, 5.302, 18.081], [-5.107, 7.223, 18.114], [-7.852, 9.154, 18.155], [-10.593, 11.097, 18.131], [-13.3, 13.036, 18.094], [-16.013, 14.958, 18.117], [-17.351, 18.877, 16.719], [1.724, 5.344, 16.676], [-0.998, 7.281, 16.635], [-3.722, 9.218, 16.673], [-6.453, 11.15, 16.72], [-9.174, 13.074, 16.689], [-11.903, 15.013, 16.643], [-14.631, 16.955, 16.68], [0.777, 1.106, 16.54], [-1.946, 3.04, 16.493], [-4.67, 4.977, 16.488], [-7.392, 6.907, 16.535], [-10.125, 8.837, 16.549], [-12.854, 10.775, 16.504], [-15.57, 12.709, 16.494], [-18.3, 14.639, 16.54], [2.187, 3.079, 15.114], [-0.536, 5.018, 15.068], [-3.28, 6.971, 15.065], [-6.011, 8.901, 15.11], [-8.72, 10.813, 15.119], [-11.439, 12.75, 15.08], [-14.182, 14.704, 15.072], [-16.914, 16.629, 15.111], [-20.05, 15.06, 14.554], [-0.948, 1.527, 14.524], [-3.679, 3.483, 14.493], [-6.427, 5.418, 14.518], [-9.149, 7.332, 14.556], [-11.855, 9.261, 14.536], [-14.582, 11.214, 14.499], [-17.328, 13.15, 14.524], [-17.864, 18.158, 11.395], [1.218, 4.627, 11.395], [-1.508, 6.56, 11.395], [-4.234, 8.493, 11.395], [-6.96, 10.426, 11.395], [-9.686, 12.359, 11.395], [-12.412, 14.292, 11.395], [-15.138, 16.225, 11.395], [0.746, 1.058, 10.813], [-1.98, 2.991, 10.813], [-4.706, 4.924, 10.813], [-7.432, 6.857, 10.813], [-10.158, 8.79, 10.813], [-12.884, 10.723, 10.813], [-15.61, 12.656, 10.813], [-18.336, 14.589, 10.813], [2.953, 4.188, 9.4], [0.227, 6.121, 9.4], [-2.499, 8.054, 9.4], [-5.225, 9.987, 9.4], [-7.951, 11.92, 9.4], [-10.677, 13.853, 9.4], [-13.403, 15.786, 9.4], [-16.129, 17.719, 9.4], [-18.8, 16.831, 9.223], [0.282, 3.3, 9.223], [-2.444, 5.232, 9.223], [-5.17, 7.166, 9.223], [-7.896, 9.099, 9.223], [-10.622, 11.032, 9.223], [-13.348, 12.965, 9.223], [-16.074, 14.898, 9.223], [-20.227, 14.807, 7.803], [-1.145, 1.276, 7.803], [-3.871, 3.209, 7.803], [-6.597, 5.142, 7.803], [-9.323, 7.075, 7.803], [-12.049, 9.008, 7.803], [-14.775, 10.941, 7.803], [-17.501, 12.874, 7.803], [2.012, 2.853, 7.232], [-0.714, 4.786, 7.232], [-3.44, 6.719, 7.232], [-6.166, 8.652, 7.232], [-8.892, 10.585, 7.232], [-11.618, 12.518, 7.232], [-14.344, 14.451, 7.232], [-17.07, 16.384, 7.232]]}}], "notes_on_the_results": {"notes": ["in the slab's own method the sheet's conduction edge lies at +0.04 eV from the Fermi level, so with 0.1 eV of smearing electrons enter that band and hold the Fermi level there; the electron barrier uses HSE06's edge with its spin–orbit shift, which lies at +0.21 eV from that one"]}, "run_times": ["starting structure from the learned potential PET-MAD, 2 runs (108 to 168 atoms): 62 to 82 s each on 16 vCPUs (AMD EPYC).", "r²SCAN+rVV10 relaxation in our DFT code, 2 runs (108 to 168 atoms): 1,321 to 4,502 s each on 60 vCPUs (AMD EPYC, Intel Xeon).", "r²SCAN+rVV10 single point in our DFT code, 2 runs (108 to 168 atoms): 106 to 417 s each on 60 vCPUs (AMD EPYC, Intel Xeon).", "r²SCAN+rVV10 single points on the whole and its two parts in our DFT code (108 atoms): 180 s on 60 vCPUs (Intel Xeon).", "r²SCAN+rVV10 single points on the whole and its two parts in our DFT code (168 atoms): 519 s on 60 vCPUs (Intel Xeon)."]}